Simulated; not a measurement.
{"formula": "AgAuZnGa", "space_group": "F-43m", "property": "orbital make-up of the electronic states", "method": {"name": "r²SCAN, with Löwdin's projections of the states", "program": "our DFT code", "known_error": "In our tests on 61 crystals, our DFT code and VASP agreed within 0.05 eV on a centre and 1 point on a share nine times in ten, but another choice of orbitals often changes a share by 10 to 60% of itself, and typically moves a centre by 0.1 eV, or by 0.3 for an early metal's d and 0.7 for a metal's p."}, "notes": ["Our DFT code projects the states on free atoms' orbitals, made orthogonal by Löwdin's method, and our own script averages over energy, so counts and shares are approximate.", "A shell's centre is the mean energy of the middle 80% of its filled states, over all its element's atoms, and its marks are the means around their 10% and 90% points. Its count includes its share of the bonds, so a formally empty shell has one too.", "In our tests against measurement (in arXiv:1505.05245 and arXiv:2007.11150), r²SCAN put the d states of Zn and Cd 1.6 to 3.2 eV too high.", "Energies are from the Fermi level, and states are counted down to −12 eV, or −17 for Zn 3d, Ga 4s and Ga 4p. A shell may have gaps between its marks, so its centre is a mean and needn't be a level. Weight in a distant band can pull a mark far out, and the centre too.", "Densities of states are of both spins, and are converged to about 5%, except beside narrow peaks and in dips. Those at the Fermi level are averaged over about 0.1 eV, so beside a steep edge they take in its tail.", "The rest of the states lies in shells that aren't named, such as most elements' outer s, or in no orbital, as between the atoms. Most metals' empty p shells aren't projected on, so their neighbours' counts and shares take in part of that weight.", "These states are calculated without spin–orbit coupling, which would split Au 5d."], "values": {"filled_shells": {"Ag 4d": {"electrons_per_atom": 9.8, "centre_eV": -5.68, "lower_mark_eV": -7.1, "upper_mark_eV": -4.4}, "Au 5d": {"electrons_per_atom": 9.7, "centre_eV": -5.44, "lower_mark_eV": -7.1, "upper_mark_eV": -4.0}, "Zn 3d": {"electrons_per_atom": 10.0, "centre_eV": -8.12, "lower_mark_eV": -8.3, "upper_mark_eV": -7.2}, "Ga 4s": {"electrons_per_atom": 1.5, "centre_eV": -6.8, "lower_mark_eV": -9.8, "upper_mark_eV": -1.1}, "Ga 4p": {"electrons_per_atom": 2.9, "centre_eV": -4.05, "lower_mark_eV": -8.0, "upper_mark_eV": -0.8}}, "states_at_the_fermi_level_per_eV_per_atom": 0.19, "mean_states_per_eV_per_atom_in_ranges_from_the_fermi_level": {"−1.5 to 0 eV": 0.25, "−0.3 to 0 eV": 0.2, "0 to 0.3 eV": 0.19, "0 to 1.5 eV": 0.28}, "shares_at_the_fermi_level_percent": {"Ga 4p": 39, "Ga 4s": 12, "Au 5d": 7, "Ag 4d": 5, "Zn 3d": 1, "the rest": 36}, "states_at_the_fermi_level_per_eV_per_atom_of_its_element": {"Ag 4d": 0.034, "Au 5d": 0.054, "Zn 3d": 0.004, "Ga 4s": 0.09, "Ga 4p": 0.3}}, "structure": {"cell": {"a": 6.365}, "sites": [["Ag", "4a", 0, 0, 0], ["Au", "4b", 0.5, 0.5, 0.5], ["Zn", "4c", 0.25, 0.25, 0.25], ["Ga", "4d", 0.75, 0.75, 0.75]], "relaxed_in": "r²SCAN", "starting_structure": "a calculated one from the Alexandria database"}, "ground_state": {"method": "r²SCAN", "program": "our DFT code", "energy_above_hull_meV_per_atom": 96, "magnetic_order": "none"}, "notes_on_the_results": {"notes": ["Within 1.5 eV of the Fermi level the density of states, per eV and atom and averaged over about 0.1 eV, is highest (0.43) at the upper end of that range. Within 1.5 eV of the Fermi level it is lowest (0.18) at +0.40 eV."]}, "run_times": {"this_property": ["Our DFT code, r²SCAN single point with density of states (4 atoms, 10×10×10 k-mesh, 18×18×18 k-mesh for the density of states): 28 s on 4 vCPUs (Intel Xeon)."]}}